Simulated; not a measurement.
{"formula": "Er4Sb3", "space_group": "I-43d", "property": "optical response and colour of a metal", "method": {"name": "r²SCAN+rVV10", "program": "our DFT code", "known_error": "In our tests on 21 metals, its reflectance near 633 nm missed the measured one by 4 percentage points in the median, but by 19 to 28 in copper, TiN and AuAl₂, and in an earlier test by 38 in VN."}, "notes": ["The spectrum is that of independent particles, without local fields or spin–orbit coupling. The free electrons' damping isn't calculated, but taken as 0.1 eV. The transitions between bands are smeared by 0.1 eV, and their lifetimes, which would smooth peaks and dips, are left out.", "A reflectance is a flat surface's at normal incidence, and the colour is that of its mirror reflection in daylight. They and ε are means over polarisations. The film is free-standing and has that mean ε, and the sunlight is AM1.5G. The sphere is far smaller than the wavelength, and a value for a range is a mean over photon energy. The dip is the lowest clear local minimum from 390 to 750 nm, and its place is only rough.", "The 4f electrons of Er are held in the core, so every transition from or to them is missing.", "The lowest plasmon is taken as the first energy at which ε₁ rises through zero with an ε₂ under 2, or under 5 if that zero is sharp. The strongest peak of energy loss can lie far higher. Over 8 eV ε₁ often grazes zero, so the plasmon can be many eV wide, and another zero could have counted. Its energy hasn't been tested against measurement.", "The remaining notes are on the crystal's structure and ground state.", "Er is calculated as trivalent, with its 4f electrons held in the core, so their moment and levels are left out. Its PAW file is pslibrary's, regenerated with an added f projector that was set by agreement with VASP.", "The ground state's values with spin–orbit coupling are our DFT code's without it, plus the changes that VASP finds in r²SCAN, since our DFT code can't add it with our PAW files that hold 4f electrons in the core."], "structure": {"cell": {"a": 9.031}, "sites": [["Er", "16c", 0.0727, 0.0727, 0.0727], ["Sb", "12a", 0.375, 0, 0.25]], "relaxed_in": "r²SCAN+rVV10", "starting_structure": "a calculated one from the Materials Project"}, "values": {"unscreened_plasma_energy_of_free_electrons_eV": 2.39, "lowest_plasmon_eV": 15.75, "interband_onset_eV": null, "reflectance_percent": {"450 nm": 38, "550 nm": 33, "633 nm": 41, "650 nm": 41}, "permittivity_at_633_nm": {"ε1": 2.6, "ε2": 12}, "dip_in_reflectance": {"wavelength_nm": 560, "reflectance_percent": 32}, "interband_ε2": {"0.5 eV": 91, "0.75 eV": 16, "1 eV": 11, "1.25 eV": 18, "1.5 eV": 15, "2 eV": 12, "3 eV": 13, "5 eV": 11}, "colour_CIELAB": {"L*": 66, "a*": 7, "b*": -3, "C*": 8}, "sunlight_absorbed_by_an_opaque_piece_percent": 53, "daylight_through_a_10_nm_film_percent": 43, "absorption_of_a_small_sphere_in_water_um2_per_um3": {"400 to 700 nm": 15, "700 to 1350 nm": 9.2}, "mean_interband_ε2_from_800_to_2500_nm": 23}, "ground_state": {"method": "r²SCAN+rVV10", "program": "our DFT code", "energy_above_hull_meV_per_atom": 44, "magnetic_order_without_4f_moments": "none"}, "notes_on_the_results": {"notes": ["The mean ε₁ first rises through zero at 0.18 eV, but with an ε₂ of 194 that is too damped to count as a plasmon. The lowest zero that is sharp, or has little loss, is the plasmon at 15.75 eV.", "Up to 8 eV, the mean ε₂ of the transitions between bands has local peaks of 18 at 1.3 eV, 13 at 3.0 eV and 12 at 4.5 eV. It is already over 1 at 0.3 eV, the lowest energy that is looked at, so no onset is given. A clear window, in which it stays under 1 just above the plasmon, is looked for only where the plasmon lies under 5 eV.", "Between 0.5 and 5 eV, a small sphere of it in water absorbs with its most prominent peak at 2.12 eV, where its cross-section for each volume is 19 μm² per μm³ and ε is 2.0 + 8.7i. By 5 eV that cross-section has risen further, to 44. The sphere's plasmon needs ε₁ near −3.5 and a small ε₂."]}, "run_times": {"this_property": ["Our DFT code, r²SCAN+rVV10 single point with independent-particle optics (14 atoms, 6×6×6 k-mesh, 141 empty bands): 18 min on 4 vCPUs (AMD EPYC)."]}}